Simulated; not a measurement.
{"formula": "Ca3Al2As4", "space_group": "Pnnm", "property": "relaxed structure and formation energy", "method": {"name": "r²SCAN", "program": "dft", "known_error": "On compounds other than oxides and halides in our tests, it missed measured formation enthalpies by 0.06 eV per atom and volumes by 1.6% on average. Its competing phases and elements may have used any of our builds. Put on one zero, their energies agreed within 0.13 meV per atom in nine of ten, but about one magnetic run in fifty ended in another state."}, "notes": ["A learned potential took the relaxation's first steps, and DFT finished it. No distortion of lower symmetry was looked for, except any that an order of spins or orbitals brings, so the crystal may be unstable against one.", "The hull is built from a list of measured and predicted phases of these elements, in the same method. Most of those were relaxed by a learned potential and then loosely by DFT, which in a few left the potential's cell as it was.", "A label such as Ca1 counts that element's sites, in the structure's order.", "The formation energy is relative to fcc Ca, fcc Al and black As (not its usual form).", "The gap in r²SCAN is typically 20 to 30% too narrow, by our tests."], "structure": {"cell": {"a": 6.719, "b": 15.662, "c": 4.123}, "sites": [["Ca", "2a", 0, 0, 0], ["Ca", "4g", 0.2898, 0.1995, 0], ["Al", "4g", 0.1247, 0.4177, 0], ["As", "4g", 0.2387, 0.5679, 0], ["As", "4g", 0.2556, 0.8376, 0]], "relaxed_in": "r²SCAN", "before_relaxation": {"source": "a calculated one from the Alexandria database", "space_group": "Pnnm", "cell": {"a": 6.732, "b": 15.753, "c": 4.159}, "sites": [["Ca", "2a", 0, 0, 0], ["Ca", "4g", 0.2919, 0.1995, 0], ["Al", "4g", 0.1261, 0.4175, 0], ["As", "4g", 0.2404, 0.5686, 0], ["As", "4g", 0.2522, 0.8372, 0]]}}, "values": {"formation_energy_eV_per_atom": -1.152, "energy_above_hull_meV_per_atom": 0, "cohesive_energy_eV_per_atom": 3.92, "band_gap_eV": 1.18, "gap_is_direct": true, "least_direct_gap_eV": 1.18, "density_g_per_cm3": 3.63, "volume_Å3_per_atom": 24.1, "magnetic_order": "none", "dimensions_of_bonding": 3, "is_polar": false, "nearest_neighbours_Å": {"Al–As": 2.45, "Ca–As": 2.91}, "neighbours": {"Ca1": "6 As (4 at 2.91 and 2 at 3.07 Å) [CaAs₆ octahedron]", "Ca2": "6 As (5 at 2.92 to 3.11 and 1 at 3.71 Å), 3 Al (2 at 3.56 and 1 at 3.59 Å) and 1 Ca at 3.68 Å [CaAs₆ octahedron, uneven bonds, angles 80 to 104°]", "Al": "4 As (1 at 2.45, 1 at 2.47 and 2 at 2.54 Å) and 1 Al at 3.08 Å [AlAs₄ tetrahedron, angles 103 to 112°]", "As1": "2 Al at 2.45 and 2.47 Å (77° apart) and 4 Ca (2 at 2.91 and 2 at 2.92 Å)", "As2": "2 Al at 2.54 Å (108° apart) and 5 Ca (4 at 3.00 to 3.11 and 1 at 3.71 Å)"}, "shortest_distances_of_other_pairs_Å": {"Ca–Al": 3.5}, "lowest_mixture_of_other_formulas": [{"formula": "Ca3AlAs3", "space_group": "Pnma", "share_of_atoms": 0.778, "formation_energy_eV_per_atom": -1.268, "structure_is_from": "the Materials Project"}, {"formula": "AlAs", "space_group": "F-43m", "share_of_atoms": 0.222, "formation_energy_eV_per_atom": -0.626, "structure_is_from": "the Materials Project"}], "energy_above_that_mixture_meV_per_atom": -27}, "measured": ["Measured on Ca3Al2As4 (C2/c): density 3.71 g/cm³ (X-ray density, X-ray diffraction)."], "notes_on_the_results": {"notes": ["Through its 6 As, Ca1 shares faces with 2 Ca, edges with 2 Ca and 4 Al, and corners with 10 Ca (Ca–As–Ca 123 to 143°) and 4 Al. Through its 6 As, Ca2 shares a face with 1 Ca, edges with 6 Ca and 3 Al, and corners with 7 Ca (Ca–As–Ca 123 to 160°) and 6 Al. Through its 4 As, Al shares edges with 5 Ca and 1 Al, and corners with 8 Ca and 2 Al (Al–As–Al 108°).", "Another structure of this formula, one from the Materials Project in space group C2/c, lies 4 meV per atom above the crystal, which counts as a tie, and has nearly the same volume.", "The relaxed crystal is itself among the listed phases, one built by analogy with a form of Ca₃In₂As₄.", "No moments survive from a start with parallel spins.", "The band gap is direct, at Γ."]}, "run_times": {"relaxation_and_ground_state": ["The learned potential PET-MAD, first guess at the structure, which DFT may not use (18 atoms): 15 s on 4 vCPUs (AMD EPYC).", "r²SCAN single point, 2 runs (18 atoms): 23 s (100 k-points) and 26 s (24 k-points, spin-polarised) on 4 vCPUs (AMD EPYC).", "r²SCAN relaxation (18 atoms, 24 k-points, 4 steps): 17 s on 4 vCPUs (AMD EPYC).", "r²SCAN single point with band energies (18 atoms, 24 k-points, bands at 48 k-points): 12 s on 16 vCPUs (AMD EPYC).", "r²SCAN single point with band energies, 2 runs (18 atoms, 24 k-points): 13 s (bands at 4 k-points) and 14 s (bands at 7 k-points) on 4 vCPUs (AMD EPYC).", "Together these used 10 vCPU-minutes."]}}